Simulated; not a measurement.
{"formula": "NaAuSn", "space_group": "Pnma", "property": "Mössbauer parameters", "of": {"nucleus": "197Au"}, "method": {"name": "r²SCAN", "program": "dft", "known_error": "Those of linear gold(I) were 11 to 38% too small, and those of square-planar gold(III) up to 1.9 mm/s off, most of all where the measured one is near zero."}, "notes": ["Spin–orbit coupling is left out, which can move the gradients at and beside Au and Sn. In our tests it moved some heavy elements' by next to nothing, and Bi's in Bi₂Se₃ by over half.", "The line was fitted to shifts from −1.47 to +2.45 mm/s, so one outside that range may be further off."], "caution": "The crystal's structure or ground state is in some doubt; see the notes after the results.", "structure": {"cell": {"a": 7.513, "b": 4.601, "c": 8.099}, "sites": [["Na", "4c", 0.0155, 0.25, 0.1741], ["Au", "4c", 0.2939, 0.25, 0.8779], ["Sn", "4c", 0.1627, 0.25, 0.5639]], "relaxed_in": "r²SCAN", "starting_structure": "a measured one from the Crystallography Open Database"}, "values": {"sites": {"Au": {"isomer_shift_mm_per_s": null, "quadrupole_splitting_mm_per_s": 1.97, "Vzz_1e21_V_per_m2": 18.5, "asymmetry": 0.19, "Vzz_axis": "at 79° to its shortest bond (to Sn)"}}}, "ground_state": {"method": "r²SCAN", "program": "dft", "energy_above_hull_meV_per_atom": 0, "magnetic_order": "none"}, "notes_on_the_results": {"notes": ["The parameters are for atoms at rest. Velocities are for the γ ray of 77.3 keV. The splitting has the sign of eQVzz, for the ground level's tabulated quadrupole moment Q of +547 mb (Stone, IAEA, INDC(NDS)-0833, 2021).", "At Au the isomer shift comes out as +4.21 mm/s.", "By Löwdin's projections in the DFT code, Au's d orbitals hold 9.69 electrons, and dxy + dx²−y² − (dxz + dyz)/2 − dz² is −0.04, with z along the axis of Vzz. These counts move charge from anions to cations, so they compare only between sites with like neighbours, and to about 0.03 electron. A positive imbalance makes Vzz more positive, but uneven p orbitals, which aren't counted, often outweigh it.", "The isomer shift is against a source in Pt, from the density at the nucleus by a straight line that is fitted to the measured shifts of 12 sites. It misses those by nearly a fifth of their range, so the shift isn't given as a value.", "The remaining notes are on the crystal's structure and ground state.", "Learned potentials relaxed some other structures of this formula and put them higher, and DFT didn't calculate them, so one may still be lower."]}, "run_times": {"this_property": ["r²SCAN single point with electric field gradients (12 atoms, 672 k-points): 2.3 min on 4 vCPUs (Intel Xeon).", "r²SCAN single point with electric field gradients on a coarser k-mesh as a check (12 atoms, 320 k-points): 45 s on 4 vCPUs (Intel Xeon).", "r²SCAN single point (12 atoms, 320 k-points): 13 s on 16 vCPUs (AMD EPYC).", "Together these used 16 vCPU-minutes."]}}